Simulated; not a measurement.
{"formula": "Ba2HgO2At2", "space_group": "C2/m", "property": "refractive index and optical absorption", "method": {"name": "r²SCAN+rVV10 by independent particles, moved to HSE06's gap, without excitons, local fields, phonons or spin–orbit coupling", "program": "dft", "known_error": "In our tests on 54 crystals with direct gaps over 1.2 eV, it missed the refractive index measured below the gap by 3% on average, while Abbe numbers were about a quarter too high, and absorption near the edge was often only half the measured."}, "notes": ["If p, d or f levels of Hg and At form a band edge, spin–orbit coupling mixes them, which can shrink the spread between polarisations.", "The onsets share the error of HSE06's gap. We have no test against measurement on compounds of Po or At, and in our tests on 56 of Tl, Pb or Bi, HSE06 without spin–orbit coupling missed the measured gap by 0.5 eV on average, and was usually too wide.", "The remaining notes are on the crystal's structure and ground state.", "Nearly all the compounds of At from which the hull is built are copies of like elements' compounds, so a missing competing phase is likelier than usual.", "Spin–orbit coupling, left out unless a result names it, is strong in At. In our r²SCAN tests it raised four astatides' formation energies by 0.2 eV per At atom, lowered KAtF₄'s by as much, and narrowed the astatides' gaps by up to 0.9 eV.", "The gap in r²SCAN+rVV10 is typically 20 to 30% too narrow, by our tests.", "With spin–orbit coupling a gap in r²SCAN+rVV10 is usually too narrow, so it needn't be nearer the real one than the gap without."], "caution": "Some of these results are doubtful; see the notes after them.", "values": {"refractive_index_at_long_wavelengths": 2.15, "electronic_permittivity": 4.63, "refractive_index_at_589_nm": 2.24, "refractive_index_at_589_nm_by_polarisation": {"at 57° from a": 2.2, "along b": 2.2, "at 23° from c": 2.3}, "birefringence_at_long_wavelengths": 0.082, "birefringence_at_589_nm": 0.096, "abbe_number": 19, "onset_of_direct_absorption_at_1_per_μm_eV": 3.86, "onset_above_band_gap_eV": 0.38, "onset_of_direct_absorption_at_10_per_μm_eV": 4.39, "direct_absorption_at_589_nm_per_μm": 0, "efficiency_of_an_ideal_solar_cell_0.5_μm_thick_by_direct_absorption_percent": 0.2}, "structure": {"cell": {"a": 12.586, "b": 4.457, "c": 8.971, "beta": 123.84}, "sites": [["Ba", "4i", 0.2028, 0, 0.7849], ["Hg", "2a", 0, 0, 0], ["O", "4i", 0.1803, 0, 0.0597], ["At", "4i", 0.4242, 0, 0.6423]], "relaxed_in": "r²SCAN+rVV10", "starting_structure": "a guess, made by putting other elements into another crystal's structure, with its cell estimated from like compounds, by learned potentials and a fit to DFT's volumes"}, "ground_state": {"method": "r²SCAN+rVV10", "program": "dft", "energy_above_hull_meV_per_atom": 0, "magnetic_order": "none"}, "notes_on_the_results": {"notes": ["Every transition is moved up by 0.58 eV, which makes the least direct gap 3.80 eV, as in HSE06. The band gap in HSE06 is 3.48 eV, and without phonons nothing is absorbed between the two.", "The transition across r²SCAN+rVV10's least direct gap, at Γ, is allowed: its Kane energy 2|p|²/m is 1.81 eV, as a mean over polarisations. Another strong transition lies only 0.07 eV higher, and isn't counted.", "Some polarisation reaches 1 per μm at 3.81 eV, and at 4.10 eV all of them do, a spread of 0.29 eV. The first polarisation lies along b and the last at 44° from c, 90° apart.", "Up to 11 eV, the mean ε₂, smoothed by 0.1 eV, has peaks of 3.6 at 4.7 eV and 11 at 6.8 eV.", "Spin–orbit coupling, which is left out, narrows the least direct gap by 0.84 eV, and may move the onsets by as much. A solar cell's efficiency could be far from this one."]}, "run_times": {"this_property": ["HSE06 single point with band energies (7 atoms, 60 k-points, bands at 5 k-points): 27 s on 16 vCPUs (Intel Xeon).", "r²SCAN+rVV10 single point with independent-particle optics, 2 runs (7 atoms, 108 k-points): 49 s (1 k-point for the optics, 26 empty bands) and 5.9 min (48 empty bands, k·p interpolation between the k-points) on 4 vCPUs (Intel Xeon).", "Together these used 34 vCPU-minutes."]}}